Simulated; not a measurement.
{"formula": "PdAsS", "space_group": "Pca2_1", "property": "relaxed structure and formation energy", "method": {"name": "r²SCAN", "program": "dft", "known_error": "On compounds other than oxides and halides in our tests, it missed measured formation enthalpies by 0.06 eV per atom and volumes by 1.6% on average. Its competing phases and elements may have used any of our builds. Put on one zero, their energies agreed within 0.13 meV per atom in nine of ten, but about one magnetic run in fifty ended in another state."}, "notes": ["A learned potential took the relaxation's first steps, and DFT finished it. No distortion of lower symmetry was looked for, except any that an order of spins or orbitals brings, so the crystal may be unstable against one.", "The hull is built from a list of measured and predicted phases of these elements, in the same method. Most of those were relaxed by a learned potential and then loosely by DFT, which in a few left the potential's cell as it was.", "In our tests the cohesive energies of 22 transition metals missed by 0.4 eV per atom on average, and a compound carries its elements' errors in proportion.", "The states at the Fermi level are averaged over about 0.1 eV."], "values": {"formation_energy_eV_per_atom": -0.398, "energy_above_hull_meV_per_atom": 12, "cohesive_energy_eV_per_atom": 3.71, "band_gap_eV": 0.0, "states_at_fermi_level_per_eV_per_atom": 0.53, "unenhanced_sommerfeld_coefficient_mJ_per_K2_per_mol_of_atoms": 1.26, "density_g_per_cm3": 6.59, "volume_Å3_per_atom": 17.93, "magnetic_order": "none", "dimensions_of_bonding": 3, "is_polar": true, "nearest_neighbours_Å": {"As–S": 2.27, "Pd–S": 2.5}, "neighbours": {"Pd": "3 S (1 at 2.50, 1 at 2.53 and 1 at 2.55 Å) and 3 As (2 at 2.51 and 1 at 2.52 Å) [PdS₃As₃ octahedron, angles 85 to 95°]", "As": "1 S at 2.27 Å and 3 Pd (2 at 2.51 and 1 at 2.52 Å)", "S": "1 As at 2.27 Å and 3 Pd (1 at 2.50, 1 at 2.53 and 1 at 2.55 Å)"}, "lowest_mixture_of_other_formulas": [{"formula": "PdS", "space_group": "P4_2/m", "share_of_atoms": 0.444, "formation_energy_eV_per_atom": -0.467, "structure_is_from": "the Materials Project"}, {"formula": "PdAs2", "space_group": "Pa-3", "share_of_atoms": 0.333, "formation_energy_eV_per_atom": -0.345, "structure_is_from": "the Materials Project"}, {"formula": "As4S4", "space_group": "P2_1/c", "share_of_atoms": 0.222, "formation_energy_eV_per_atom": -0.169, "structure_is_from": "the Materials Project"}], "energy_above_that_mixture_meV_per_atom": -38}, "measured": ["Measured on AsPdS (P213): volume 17.56 Å³/atom (diffraction)."], "structure": {"cell": {"a": 5.995, "b": 5.987, "c": 5.994}, "sites": [["Pd", "4a", -0.001, 0.2492, 0], ["As", "4a", 0.1111, 0.6366, 0.1129], ["S", "4a", 0.106, 0.1419, 0.3966]], "relaxed_in": "r²SCAN", "before_relaxation": {"source": "a calculated one from the Alexandria database", "space_group": "Pca2_1", "cell": {"a": 6.034, "b": 6.022, "c": 6.025}, "sites": [["Pd", "4a", 0.0012, 0.2472, 0], ["As", "4a", 0.1125, 0.6361, 0.1134], ["S", "4a", 0.1066, 0.142, 0.3941]]}}, "notes_on_the_results": {"notes": ["Through its 3 S, Pd shares corners with 6 Pd (Pd–S–Pd 114°). That count leaves out As.", "The formation energy is relative to fcc Pd (ferromagnetic in r²SCAN, unlike the real metal; the moments lower that metal by about 10 meV per Pd atom), black As (not its usual form) and orthorhombic S₈.", "The crystal lies 12 meV per atom above another structure of this formula, a measured one (COD 9012262) in space group P2_13. That structure has a formation energy of −0.410 eV per atom and 17.9 Å³ per atom, and is listed with 12 atoms in its primitive cell. On its own mesh of k-points, that structure's gap is zero in r²SCAN.", "The relaxed crystal is itself among the listed phases, one from Alexandria.", "No lower state came from starting with parallel or opposed spins."]}, "run_times": {"relaxation_and_ground_state": ["The learned potential PET-MAD, first guess at the structure, which DFT may not use (12 atoms): 14 s on 4 vCPUs (AMD EPYC).", "r²SCAN single point, 6 runs (12 atoms): from 14 s (150 k-points, light settings) to 27 s (150 k-points, spin-polarised, light settings) on 4 vCPUs (AMD EPYC), summing to 2.0 min.", "r²SCAN single point, 6 runs: from 13 s (12 atoms, 432 k-points) to 17 s (12 atoms, 150 k-points, spin-polarised, light settings) on 16 vCPUs, summing to 91 s.", "r²SCAN relaxation (12 atoms, 200 k-points, 5 steps): 32 s on 16 vCPUs (Intel Xeon).", "r²SCAN single point with band energies (12 atoms, 200 k-points, bands at 205 k-points): 19 s on 16 vCPUs (AMD EPYC).", "Together these used 47 vCPU-minutes."]}}